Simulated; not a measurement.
{"formula": "CsKCaF4", "space_group": "I4mm", "property": "refractive index and optical absorption", "method": {"name": "r²SCAN by independent particles, moved to HSE06's gap, without excitons, local fields, phonons or spin–orbit coupling", "program": "dft", "known_error": "In our tests on 54 crystals with direct gaps over 1.2 eV, it missed the refractive index measured below the gap by 3% on average, while Abbe numbers were about a quarter too high, and absorption near the edge was often only half the measured."}, "notes": ["The onsets rest on HSE06's gap, which is too narrow in such halides, and leave out excitons, which lower a real edge and so take back part of that error. In our tests on five, that gap lay from 1.5 eV under the measured edge of absorption to 0.3 above it.", "The remaining notes are on the crystal's structure and ground state.", "The gap of a halide in r²SCAN is typically 25 to 35% too narrow, by our tests."], "values": {"refractive_index_at_long_wavelengths": 1.45, "electronic_permittivity": 2.1, "refractive_index_at_589_nm": 1.46, "refractive_index_at_589_nm_by_polarisation": {"across c": 1.45, "along c": 1.46}, "birefringence_at_long_wavelengths": 0.005, "birefringence_at_589_nm": 0.005, "abbe_number": 88, "onset_of_direct_absorption_at_1_per_μm_eV": 8.17, "onset_above_band_gap_eV": 0.12, "onset_of_direct_absorption_at_10_per_μm_eV": 9.01, "direct_absorption_at_589_nm_per_μm": 0, "efficiency_of_an_ideal_solar_cell_0.5_μm_thick_by_direct_absorption_percent": 0.0}, "structure": {"cell": {"a": 4.435, "c": 14.204}, "sites": [["Cs", "2a", 0, 0, 0], ["K", "2a", 0, 0, 0.2931], ["Ca", "2a", 0, 0, 0.6509], ["F", "2a", 0, 0, 0.49], ["F", "2a", 0, 0, 0.8061], ["F", "4b", 0, 0.5, 0.1592]], "relaxed_in": "r²SCAN", "starting_structure": "a calculated one from the Alexandria database"}, "ground_state": {"method": "r²SCAN", "program": "dft", "energy_above_hull_meV_per_atom": 46, "magnetic_order": "none"}, "notes_on_the_results": {"notes": ["Every transition is moved up by 1.23 eV, which makes the least direct gap 8.08 eV, as in HSE06. The band gap in HSE06 is 8.05 eV, and without phonons nothing is absorbed between the two.", "The transition across r²SCAN's least direct gap, at Γ, is allowed: its Kane energy 2|p|²/m is 1.18 eV, as a mean over polarisations (0.00 across c and 3.5 along c). Another strong transition lies only 0.11 eV higher, and isn't counted.", "Some polarisation reaches 1 per μm at 8.09 eV, and at 8.21 eV all of them do, a spread of 0.11 eV. By axis, it is first reached at 8.21 eV across c and 8.09 eV along c.", "Up to 15 eV, the mean ε₂, smoothed by 0.1 eV, has a peak of 2.4 at 11.7 eV."]}, "run_times": {"this_property": ["HSE06 single point with band energies (7 atoms, 75 k-points, bands at 5 k-points): 18 s on 16 vCPUs (Intel Xeon).", "r²SCAN single point with independent-particle optics (7 atoms, 147 k-points, 65 bands, k·p interpolation between the k-points): 37 s on 4 vCPUs (Intel Xeon).", "r²SCAN single point with independent-particle optics (7 atoms, 147 k-points, 1 k-point for the optics, 25 empty bands): 15 s on 4 vCPUs (Intel Xeon).", "Together these used 8.3 vCPU-minutes."]}}